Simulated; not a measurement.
{"formula": "CuCr3(PO4)4", "space_group": "Pm", "property": "orbital make-up of the electronic states", "method": {"name": "r²SCAN+U (U = 3 eV on Cu and 1 eV on Cr), with Löwdin's projections of the states", "program": "our DFT code", "known_error": "In our tests on eleven compounds of Cr to Ni, VASP's U, which acts on other orbitals than our DFT code's, gave the d states 1 to 9 points more of the valence edge, in one made the lowest empty state another band's, and moved the d states' centre up by up to 0.4 eV and the anion's p down by up to 0.6 in the five where those were compared, while another choice of orbitals often changes a share by 10 to 60% of itself."}, "notes": ["Our DFT code projects the states on free atoms' orbitals, made orthogonal by Löwdin's method, and our own script averages over energy, so counts and shares are approximate.", "A shell's centre is the mean energy of the middle 80% of its filled states, over all its element's atoms, and its marks are the means around their 10% and 90% points. Its count includes its share of the bonds, so a formally empty shell has one too.", "What a shell has below the lowest energy that is counted, as in the 2s bands of N, O and F, is left out, so its count can be short.", "Energies are from the valence-band top, and states are counted down to −12 eV. A shell may have gaps between its marks, so its centre is a mean and needn't be a level. Weight in a distant band can pull a mark far out, and the centre too.", "The U lowers the filled states of the shell that it acts on and raises the empty ones, so these figures depend on its size.", "The shares of the highest filled and the lowest empty state are means over any states that are degenerate with them. Those within 0.3 eV can differ, since a flatter band nearby can outweigh that state.", "The rest of the states lies in shells that aren't named, such as most elements' outer s, or in no orbital, as between the atoms. Most metals' empty p shells aren't projected on, so their neighbours' counts and shares take in part of that weight.", "The remaining notes are on the crystal's structure and ground state.", "In our tests on ten oxides and oxychlorides of divalent Cu, the gap in r²SCAN with a U missed measured ones by 0.4 eV on average, and was from 1.0 too narrow to 0.4 too wide.", "r²SCAN+U can choose the wrong magnetic order, or give one to a crystal that really has none."], "caution": "The crystal's structure or ground state is in some doubt; see the notes after the results.", "values": {"filled_shells": {"Cu 3d": {"electrons_per_atom": 9.1, "centre_eV": -3.48, "lower_mark_eV": -5.9, "upper_mark_eV": -1.4}, "Cr 3d": {"electrons_per_atom": 4.0, "centre_eV": -2.71, "lower_mark_eV": -6.3, "upper_mark_eV": -0.4}, "P 3p": {"electrons_per_atom": 1.0, "centre_eV": -5.85, "lower_mark_eV": -7.0, "upper_mark_eV": -2.7}, "O 2p": {"electrons_per_atom": 5.0, "centre_eV": -3.71, "lower_mark_eV": -7.1, "upper_mark_eV": -1.1}}, "shares_within_0.3_eV_of_the_valence_band_top_percent": {"O 2p": 54, "Cr 3d": 42, "Cu 3d": 1, "P 3p": 1, "the rest": 3}, "shares_within_0.3_eV_of_the_conduction_band_bottom_percent": {"Cr 3d": 53, "O 2p": 41, "Cu 3d": 1, "P 3p": 1, "the rest": 3}, "shares_of_the_highest_filled_state_percent": {"O 2p": 62, "Cr 3d": 35, "Cu 3d": 1, "the rest": 2}, "shares_of_the_lowest_empty_state_percent": {"Cr 3d": 55, "O 2p": 38, "P 3p": 2, "Cu 3d": 2, "the rest": 4}, "other_spins_edge_below_the_valence_band_top_eV": 0.54, "other_spins_edge_above_the_conduction_band_bottom_eV": 1.46, "top_and_bottom_have_opposite_spins": false}, "structure": {"cell": {"a": 4.711, "b": 5.684, "c": 9.719, "beta": 91.1}, "sites": [["Cu", "1a", -0.0378, 0, 0.0171], ["Cr", "1a", 0.3289, 0, 0.5282], ["Cr", "1b", 0.4399, 0.5, 0.0755], ["Cr", "1b", 0.8272, 0.5, 0.5677], ["P", "1a", 0.4656, 0, 0.2105], ["P", "1a", 0.7748, 0, 0.7093], ["P", "1b", 0.2601, 0.5, 0.3861], ["P", "1b", 1.0063, 0.5, 0.8908], ["O", "1a", 0.0901, 0, 0.6845], ["O", "1a", 0.1483, 0, 0.1893], ["O", "1a", 0.55, 0, 0.3611], ["O", "1a", 0.7171, 0, 0.8606], ["O", "1b", 0.0512, 0.5, 0.7376], ["O", "1b", 0.1896, 0.5, 0.2333], ["O", "1b", 0.5778, 0.5, 0.409], ["O", "1b", 0.6942, 0.5, 0.9232], ["O", "2c", 0.1107, 0.291, 0.4635], ["O", "2c", 0.1743, 0.2978, 0.9656], ["O", "2c", 0.6047, 0.2174, 0.1361], ["O", "2c", 0.6173, 0.2088, 0.6312]], "relaxed_in": "r²SCAN+U (U = 3 eV on Cu and 1 eV on Cr)", "starting_structure": "a calculated one from the Alexandria database"}, "ground_state": {"method": "r²SCAN+U", "program": "our DFT code", "energy_above_hull_meV_per_atom": 49, "magnetic_order": "ferromagnetic", "kind_of_order_is_decided_in_this_method": false}, "notes_on_the_results": {"notes": ["The remaining notes are on the crystal's structure and ground state.", "The magnetic order is undecided, since the lowest states are too close to rank with confidence.", "The gap depends on the order: in r²SCAN+U and on the same k-points, another state, with opposed spins and no net moment, has a gap that is 0.08 eV wider.", "The electrons with a U may settle in several states, and this is the lowest that a search found in this cell."]}, "run_times": {"this_property": ["Our DFT code, r²SCAN+U single point with density of states (24 atoms, 90 k-points, 720-point k-mesh for the density of states, spin-polarised): 3.3 min on 16 vCPUs (AMD EPYC)."]}}